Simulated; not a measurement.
{"formula": "AlVWO6", "space_group": "P-31c", "property": "band gap and magnetic moments under pressure", "method": {"name": "r²SCAN+U (U = 1 eV on V and 3 eV on W), from cells of slightly less and more volume with the shape and atoms relaxed, at 0 K", "program": "dft", "known_error": "In our tests of r²SCAN on nine mostly stiff crystals without moments, the gap's dE/d ln V was on average 1.0 eV from the measured one and its dE/dP 7 meV per GPa, though a soft crystal's error per GPa can be many times that, and those tests say nothing of a magnet's slopes."}, "notes": ["The slopes leave out spin–orbit coupling, which can change them.", "The remaining notes are on the crystal's structure and ground state.", "In our tests on oxides, the gap in r²SCAN with a U missed measured ones by 0.5 eV on average, and was about as often too wide as too narrow.", "r²SCAN+U can choose the wrong magnetic order, or give one to a crystal that really has none."], "values": {"gap_slope_with_pressure_meV_per_GPa": -14.7, "gap_slope_with_log_volume_eV": 2.94, "least_direct_gap_slope_with_log_volume_eV": 2.47, "log_moment_slope_with_log_volume": 0.25, "hydrostatic_bulk_modulus_GPa": 200}, "structure": {"cell": {"a": 4.907, "c": 8.76}, "sites": [["Al", "2c", "1/3", "2/3", 0.25], ["V", "2b", 0, 0, 0], ["W", "2d", "2/3", "1/3", 0.25], ["O", "12i", 0.0028, 0.3464, 0.1327]], "relaxed_in": "r²SCAN+U (U = 1 eV on V and 3 eV on W)", "starting_structure": "a calculated one from the Alexandria database"}, "ground_state": {"method": "r²SCAN+U", "program": "dft", "energy_above_hull_meV_per_atom": 84, "band_gap_eV": 1.36, "band_gap_with_spin_orbit_eV": 1.35, "magnetic_order": "antiferromagnetic"}, "notes_on_the_results": {"notes": ["With 2% less and more volume (steps of 0.02 in ln V), and the shape and atoms relaxed, in the same magnetic order, the pressure changes by +4.18 and −3.81 GPa, which is a bulk modulus of 200 GPa. Each 1% of volume changes a by 0.24% and c by 0.52%.", "The r²SCAN+U gap changes by −61 meV when squeezed and by +56 meV when stretched, so dE/d ln V is 2.94 eV and dE/dP is −14.7 meV per GPa.", "The least direct gap changes by −51 meV when squeezed and by +47 meV when stretched, so its dE/d ln V is 2.47 eV and its dE/dP is −12.4 meV per GPa.", "The integral of the spin density's size, which is 0.23 μB per atom, changes by −0.50% when squeezed and by +0.51% when stretched, so d ln m/d ln V is 0.25."]}, "run_times": {"this_property": ["r²SCAN+U relaxation in a fixed cell, 5 runs (18 atoms, 320 k-points, spin-polarised): from 10 s (1 step) to 33 s (4 steps) on 16 vCPUs (AMD EPYC), summing to 97 s.", "r²SCAN+U single point with band energies, 3 runs (18 atoms, 320 k-points, bands at 31 k-points, spin-polarised): 8 to 20 s each on 16 vCPUs (AMD EPYC), summing to 43 s.", "Together these used 37 vCPU-minutes."]}}